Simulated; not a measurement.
{"formula": "CaYPtCu", "space_group": "F-43m", "property": "plasma frequency and Fermi velocity", "method": {"name": "r²SCAN", "program": "The DFT code and BoltzTraP2 26.3.1", "known_error": "In our tests on 28 metals, its plasma frequencies missed the measured ones by 13% in the median and were mostly too high, most of all in the magnets Fe and FeSn, at 1.7 and 2.6 times the measured."}, "notes": ["BoltzTraP2 interpolated the bands from 104 irreducible k-points. The sums over the Fermi surface are at 300 K, without spin–orbit coupling. The plasma frequency is Drude's, unscreened. All electrons are taken to have one mean free path λ, which isn't calculated. Correlations that make electrons heavier are left out."], "structure": {"cell": {"a": 6.932}, "sites": [["Ca", "4a", 0, 0, 0], ["Y", "4b", 0.5, 0.5, 0.5], ["Pt", "4c", 0.25, 0.25, 0.25], ["Cu", "4d", 0.75, 0.75, 0.75]], "relaxed_in": "r²SCAN", "starting_structure": "a calculated one from the Alexandria database"}, "values": {"plasma_frequency_eV": 5.7, "rms_fermi_velocity_1e5_m_per_s": 6.56, "resistivity_times_mean_free_path_1e-16_ohm_m2": 10.3}, "ground_state": {"method": "r²SCAN", "program": "dft", "energy_above_hull_meV_per_atom": 106, "magnetic_order": "none"}, "notes_on_the_results": {"notes": ["On their own k-mesh, these sums have 0.60 states per eV and atom at the Fermi level."]}, "run_times": {"this_property": ["r²SCAN single point with band energies, 3 runs (4 atoms, 8×8×8 k-mesh): from 9 s (bands at 45 k-points) to 23 s (bands at 104 k-points) on 4 vCPUs (Intel Xeon), summing to 50 s.", "BoltzTraP2, band interpolation and Boltzmann transport, 2 runs (4 atoms, 3 bands): 8 s (45 irreducible k-points) and 10 s (104 irreducible k-points) on 4 vCPUs (AMD EPYC).", "Together these used 4.5 vCPU-minutes."]}}